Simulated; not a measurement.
{"formula": "Ba2CuTeO6", "space_group": "P-1", "property": "the band gap in LAK, TASK, mTASK or HLE17, semilocal stand-ins for a hybrid", "method": {"name": "a meta-GGA made for gaps, starting from the crystal as relaxed in r²SCAN", "program": "VASP 6.6.1", "settings": {"functional": "mTASK"}, "run_in": "mTASK", "in_general": "Each meta-GGA is self-consistent on the ground state's structure and magnetic order, without spin–orbit coupling. Against measured gaps, our mean signed errors for s–p semiconductors and for insulators over 4.5 eV were: TASK +0.1 and −0.5 eV, mTASK +0.4 and +0.5, LAK −0.2 and −2.4, HLE17 −0.3 and −1.7, and r²SCAN −0.6 and −2.5. All were low for oxides with empty d shells, and TASK averaged −0.7 in oxides and fluorides. VASP gives the levels, and our own scripts find the band edges. Any check in GPAW calls Libxc through a wrapper of our own for LAK and HLE17, and makes some of its PAW files afresh."}, "structure": {"cell": {"a": 5.722, "b": 5.878, "c": 10.138, "alpha": 74.19, "beta": 88.72, "gamma": 61.06}, "sites": [["Ba", "2i", 0.1278, 0.7388, 0.3772], ["Ba", "2i", 0.2929, 0.4345, 0.8517], ["Cu", "2i", 0.3962, 0.1837, 0.2152], ["Te", "1a", 0, 0, 0], ["Te", "1f", 0.5, 0, 0.5], ["O", "2i", 0.1547, 0.6386, 0.1251], ["O", "2i", 0.1622, 0.0957, 0.1268], ["O", "2i", 0.1665, 0.1998, 0.3757], ["O", "2i", 0.328, 0.8826, 0.9105], ["O", "2i", 0.3709, 0.2756, 0.5931], ["O", "2i", 0.3798, 0.7963, 0.6418]], "relaxed_in": "r²SCAN", "starting_structure": "a calculated one from the Open Quantum Materials Database"}, "values": {"band_gap_in_mTASK_in_eV": 1.49, "excess_of_the_least_direct_gap_over_the_band_gap_in_mTASK_in_eV": 0.05}, "notes_on_the_results": {"notes": ["Band gap in mTASK, by VASP, on the structure and in the magnetic order that r²SCAN gave: 1.49 eV, indirect. The least direct gap is 1.53 eV. That is in the zone of the magnetic cell, which is twice as large as the crystal's primitive cell and folds its bands.", "Band gap in r²SCAN itself, by our DFT code in the ground state: 1.19 eV, indirect.", "Moments within atomic spheres in mTASK: Cu 0.69 μB (r²SCAN has 0.64)."]}, "run_times": {"this_calculation": ["VASP, mTASK ground state and band-edge search, including its r²SCAN start (40 atoms, 16 k-points, spin-polarised): 1.9 h on 16 vCPUs (AMD EPYC)."]}}